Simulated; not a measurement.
{"material": "amorphous Hf₆₈Zr₁₇Al₁₀Si₅ oxynitride with 20% N", "nominal_atomic_percent": {"Al": 3.61, "Hf": 24.52, "N": 12.79, "O": 51.15, "Si": 1.8, "Zr": 6.13}, "how_its_cells_were_made": "The learned potential PET-MAD-S 1.6 cooled 6 melts of about 98 atoms (starting temperature 4100 to 4500 K) at 91 to 98 K/ps, with its pressure corrected to DFT's, to 45% of their starting temperature, and then to 300 K in a few ps. VASP, in r²SCAN+rVV10 without spin, then relaxed each glass's atoms and volume at 0 K. Springs kept the hot anions from pairing. So fast a quench leaves more disorder than a real glass has, and the composition may really crystallise or unmix.", "cell": "Number 5 of 6. One cell's values scatter about the glass's.", "atoms_in_the_cell": {"Al": 3, "Hf": 24, "N": 13, "O": 49, "Si": 2, "Zr": 6}, "structure": {"method": "A learned potential's quench, last relaxed in r²SCAN+rVV10 by our DFT code.", "cubic_cell_side_angstrom": 10.535, "positions_angstrom": {"Al": [[3.96, 9.71, 8.11], [2.98, 10.23, 0.63], [5.16, 2.2, 4.51]], "Hf": [[10.17, 0.36, 7.31], [6.31, 2.36, 7.35], [8.03, 4.53, 4.58], [8.24, 5.11, 7.56], [3.06, 2.58, 7.66], [7.56, 10.39, 4.94], [5.32, 4.61, 2.12], [0.71, 5.01, 7.55], [9.04, 2.64, 9.62], [9.45, 7.84, 6.01], [2.43, 5.12, 10.53], [2.37, 0.1, 5.64], [5.0, 2.0, 10.52], [4.78, 7.63, 0.5], [2.42, 7.32, 2.69], [4.73, 9.41, 3.62], [5.81, 7.14, 6.6], [7.07, 7.5, 3.69], [9.77, 7.47, 2.03], [7.86, 2.3, 2.07], [3.3, 4.51, 4.95], [10.28, 10.19, 10.47], [2.51, 2.07, 2.65], [2.54, 7.4, 5.89]], "N": [[5.9, 8.6, 5.12], [1.37, 0.48, 0.92], [8.89, 8.58, 4.21], [1.27, 1.46, 6.71], [0.18, 1.47, 9.26], [1.46, 3.21, 0.94], [6.34, 1.21, 5.63], [1.31, 1.02, 3.96], [4.1, 6.12, 6.14], [4.05, 3.41, 3.34], [9.7, 4.29, 6.14], [4.85, 3.2, 8.57], [7.8, 6.5, 5.75]], "O": [[1.89, 3.91, 6.26], [6.63, 3.05, 3.54], [2.94, 8.69, 4.38], [6.38, 3.44, 0.78], [6.5, 5.54, 3.53], [1.26, 6.5, 9.02], [2.28, 6.12, 4.23], [4.35, 3.02, 5.98], [3.99, 6.28, 9.63], [9.42, 0.97, 5.47], [8.78, 1.1, 0.51], [7.02, 3.96, 6.27], [6.58, 6.15, 8.26], [9.09, 3.59, 0.97], [6.4, 1.05, 1.25], [3.87, 1.04, 1.4], [9.59, 9.58, 1.74], [0.76, 8.36, 2.98], [4.08, 3.91, 0.4], [9.31, 3.2, 3.57], [5.48, 8.77, 7.84], [3.79, 0.69, 7.18], [9.82, 4.37, 8.82], [7.4, 3.66, 8.8], [3.55, 9.36, 9.77], [2.92, 1.65, 9.6], [0.71, 6.74, 6.34], [8.5, 0.73, 3.18], [5.88, 0.87, 8.99], [3.53, 6.0, 1.62], [1.39, 3.67, 3.68], [2.8, 8.98, 7.02], [6.61, 9.79, 3.11], [0.51, 9.49, 5.72], [6.0, 6.01, 0.69], [5.18, 7.67, 2.64], [10.36, 7.93, 0.08], [3.96, 0.77, 4.18], [8.3, 1.26, 8.07], [9.29, 5.79, 3.13], [8.43, 9.46, 9.82], [6.09, 9.03, 0.0], [0.25, 9.19, 8.53], [7.8, 7.78, 1.78], [8.36, 9.42, 6.84], [9.4, 6.93, 8.13], [3.35, 8.87, 1.7], [0.96, 6.04, 1.51], [2.06, 4.06, 8.8]], "Si": [[1.47, 1.86, 10.38], [0.06, 7.61, 9.05]], "Zr": [[0.03, 4.28, 2.23], [7.07, 9.87, 8.54], [5.61, 4.86, 9.54], [7.51, 9.86, 1.25], [10.31, 10.18, 3.66], [0.25, 2.69, 5.19]]}}, "density": {"method": "The volume that VASP's r²SCAN+rVV10 gave after the learned potential's quench.", "known_error": "It was 4% from the measured density (root mean square) in 45 oxide glasses and dense films.", "g_per_cm3": 8.43}, "thermal_conductivity": {"method": "Calculated by the harmonic theory of Allen and Feldman, in r²SCAN+rVV10 without spin, by our plane-wave PAW DFT code. That relaxed the cell's atoms again at its volume, to 0.003 eV/Å, and found its force constants by perturbation theory, at 500 eV and Γ. They were interpolated to 4×4×4 wavevectors, with the long-ranged forces of the Born charges. A mode's diffusivity sums its couplings to the others by the heat flux, and we gave that sum's delta function a Gaussian's standard deviation of 1.3 meV, which is four spacings of the lower half of the modes. The modes have Bose–Einstein statistics, and the structure is frozen at every temperature. Anharmonicity, the long free paths of sound waves, any electrons' heat and a film's interfaces are left out.", "known_error": "It usually reads low, and it failed its check on films. For about 55 bulk oxide glasses at room temperature, it gave a median 0.8 of the measured value, and 0.65 to 1.1 for eight in ten. About a quarter of those were measured as diffusivities, which we multiplied by our own heat capacities. For 19 oxide and nitride films the median was 0.8 too, but that range was 0.5 to 1.6, and it predicted the changes between one laboratory's films no better than assuming none. In–Zn and In–Ga–Zn oxides read 0.45 to 0.75, and no oxide of Hf or Zr could be checked. Other temperatures are nearly unchecked, and the cold values can be much lower still, as Si₃N₄'s was at 100 K.", "at_300_k_w_per_m_k": 0.861, "along_x_y_and_z_at_300_k_w_per_m_k": [0.854, 0.846, 0.883], "by_temperature_w_per_m_k": {"100 K": 0.391, "150 K": 0.56, "200 K": 0.693, "250 K": 0.79, "300 K": 0.861, "400 K": 0.949, "500 K": 0.998, "600 K": 1.03}}, "dielectric_response": {"method": "Perturbation theory in r²SCAN+rVV10 by our DFT code, on a shifted 2×2×2 mesh, with the ions' part from the harmonic modes at Γ. One soft mode can dominate that part in a cell.", "known_error": "These weren't themselves checked against measurements. In 356 oxide cells both constants were a median 2% above those of a method in VASP, whose static constant erred by about 25% against measured oxides. That one was 1.6 to 1.8 times too high for five of nine films with much La or Zr, and only 0.4 to 0.6 of the four highest measured constants, those of Nb₂O₅, SrTa₂O₆, LaLuO₃ and a bismuth borate.", "electronic_dielectric_constant": 4.98, "static_dielectric_constant": 21.4, "mean_born_charges_e": {"Al": 3.04, "Hf": 4.91, "N": -3.13, "O": -2.53, "Si": 3.53, "Zr": 5.07}}, "run_times": ["r²SCAN+rVV10 relaxation, perturbation theory with a field and Allen–Feldman sums in our DFT code (97 atoms): 725 s on 16 vCPUs (AMD EPYC)."]}